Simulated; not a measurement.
{"formula": "TiMnGe", "space_group": "P-62m", "property": "vacancy", "of": {"defect": "Ge vacancy", "site": ["Ge", "1a", 0, 0, 0], "charge": 0}, "method": {"name": "r²SCAN supercell, relaxed in a fixed cell", "program": "dft", "known_error": "In 25 pure metals the vacancy's energy was 0.3 eV from the measured one on average and up to 1.1 eV off; no alloy or metallic compound was checked, and of magnetic compounds only two oxides, whose O vacancies were 0.3 and 0.9 eV too high."}, "notes": ["It is in a ferrimagnetic supercell of 72 atoms that repeats every 9.8 Å.", "In the compound the chemical potential of Ge is at most its element's, and wherever it is lower, the vacancy costs less by as much.", "An element's sites are numbered in the order in which the structure lists them.", "The remaining notes are on the crystal's structure and ground state.", "r²SCAN can give a metal moments that are too large, or that the real one lacks, and can choose the wrong order.", "r²SCAN's large moments on Mn made several metals' volumes over 5% too large in our tests."], "caution": "The crystal's structure or ground state is in some doubt; see the notes after the results.", "structure": {"cell": {"a": 6.623, "c": 3.615}, "sites": [["Ti", "3f", 0.4134, 0, 0], ["Mn", "3g", 0.7464, 0, 0.5], ["Ge", "1a", 0, 0, 0], ["Ge", "2d", "1/3", "2/3", 0.5]], "relaxed_in": "r²SCAN", "starting_structure": "a calculated one from the Materials Project"}, "values": {"formation_energy_with_its_atom_put_in_its_element_eV": 1.98, "the_same_with_no_atom_moved_eV": 2.98, "element_as": "Ge (space group Fd-3m)", "change_of_net_moment_muB": -0.3}, "ground_state": {"method": "r²SCAN", "program": "dft", "energy_above_hull_meV_per_atom": 0, "magnetic_order": "ferrimagnetic"}, "notes_on_the_results": {"notes": ["Of the sites that DFT relaxed, the cheapest is Ge1.", "Relaxing moves the nearest atoms: 6 Mn by 0.30 Å inwards; 3 Ti by 0.07 Å outwards on average. The distances that shorten by 0.4 Å or more, to under 3.6 Å, are 3 Mn–Mn from 3.62 to 2.94 Å.", "A learned potential (PET-OMat) finds the crystal itself ready to distort, which may be its own error, so DFT started from the undistorted crystal. Other minima weren't looked for, and one may be lower. Also relaxed: Ge2, 1.40 eV higher (its largest move is Mn's 0.27 Å). That comparison is only on the relaxation's coarser k-points.", "The remaining notes are on the crystal's structure and ground state.", "The crystal's relaxation moved far from the starting structure.", "The crystal's relaxation began in space group Ima2 with 18 atoms in the primitive cell, and ended within 0.03 Å of the higher symmetry of space group P-62m.", "Learned potentials relaxed some other structures of this formula and put them higher, and DFT didn't calculate them, so one may still be lower."]}, "run_times": {"this_property": ["The learned potential PET-OMat, relaxations of a supercell with a vacancy (71 atoms, 2 defect positions): 87 s on 16 vCPUs (AMD EPYC).", "r²SCAN relaxation in a fixed cell, 3 runs (16 k-points, spin-polarised): from 1.8 min (72 atoms, 4 steps) to 3.4 min (71 atoms, 6 steps) on 16 vCPUs (AMD EPYC), summing to 8.3 min.", "r²SCAN single point, 3 runs (spin-polarised): from 64 s (18 atoms, 576 k-points) to 8.3 min (71 atoms, 144 k-points) on 16 vCPUs (AMD EPYC), summing to 11 min.", "r²SCAN single point (18 atoms, 64 k-points, spin-polarised): 28 s on 4 vCPUs (AMD EPYC).", "Together these used 5.5 vCPU-hours.", "Its runs, timed or not, include those on the perfect crystal, but not any shared ones behind its element's energy."]}}